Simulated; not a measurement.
{"formula": "Ca2Ni2Rh", "space_group": "Immm", "property": "electron–phonon coupling and superconductivity", "method": {"name": "Harmonic phonons and their coupling to the electrons by linear response in r²SCAN, without spin–orbit coupling, and then the isotropic Eliashberg equations, with an assumed μ* of 0.13, the conventional value (arXiv:cond-mat/9604124), which we take at the phonons' root mean square energy", "program": "dft", "known_error": "In our tests on 39 superconductors it gave 0.3 to 5.5 times the measured transition temperature, and typically 1.3 times, on 20 its λ was typically 1.5 times the value inferred from experiment, and a few metals that hardly superconduct, or don't, got transitions of up to 12 K."}, "notes": ["The mesh of phonons stands for a supercell 12 Å wide. The electrons' smearing of 0.4 eV, with which the phonons were calculated, can hide a weak charge-density wave. For the sums over the Fermi surface, the phonons and their coupling were interpolated onto a much denser mesh.", "A transition temperature of zero means that none was found down to 0.1 K."], "caution": "Some of these results are doubtful; see the notes after them.", "structure": {"cell": {"a": 4.298, "b": 4.857, "c": 8.779}, "sites": [["Ca", "4i", 0, 0, 0.3034], ["Ni", "4g", 0, 0.2515, 0], ["Rh", "2b", 0, 0.5, 0.5]], "relaxed_in": "r²SCAN", "starting_structure": "a calculated one from the Alexandria database"}, "values": {"electron_phonon_coupling_lambda": 0.14, "lambda_by_the_element_that_moves": {"Ca": 0.04, "Ni": 0.06, "Rh": 0.04}, "three_lowest_branches_share_of_lambda_percent": 32, "most_strongly_coupled_share_of_the_zone_that_gives_half_of_lambda_percent": 36, "superconducting_temperature_K": 0.0, "superconducting_temperature_at_other_mu_star_K": {"0.10": 0, "0.16": 0}, "superconducting_temperature_anisotropic_K": 0.0, "sommerfeld_coefficient_with_phonon_enhancement_mJ_per_K2_per_mol_of_formula_units": 5.2, "states_of_both_spins_at_fermi_level_per_eV_per_atom": 0.39, "plasma_energy_eV": 3.5, "root_mean_square_fermi_speed_1e6_m_per_s": 0.47, "coupling_weighted_logarithmic_mean_phonon_energy_meV": 16, "coupling_weighted_root_mean_square_phonon_energy_meV": 19, "lambda_times_mean_square_phonon_energy_meV2": 51, "phonon_energy_below_which_half_of_lambda_lies_meV": 17, "highest_phonon_energy_meV": 31}, "ground_state": {"method": "r²SCAN", "program": "dft", "energy_above_hull_meV_per_atom": 29, "magnetic_order": "none"}, "notes_on_the_results": {"notes": ["The density of states is averaged over much less than 0.1 eV, and a mean over that range differs from it.", "With an eighth of the points on the mesh for the Fermi surface, λ comes out 1% lower. The full mesh's density of states is within 3% of the converged one. The phonons' own mesh wasn't refined. At q = (0, 0.5, 0.5) and q = (0.5, 0, 0.5) in the reciprocal axes of the cell that is given, where a distortion would double the primitive cell, the phonons are merely interpolated, so an instability there could be missed."]}, "run_times": {"this_property": ["r²SCAN single point, 2 runs (5 atoms): 3 s (120 k-points) and 12 s (960 k-points) on 4 vCPUs (Intel Xeon 6975P-C).", "r²SCAN relaxation (5 atoms, 432 k-points, 2 steps): 12 s on 4 vCPUs (Intel Xeon 6975P-C).", "r²SCAN DFPT electron–phonon coupling with its ground state, Boltzmann resistivity and Eliashberg equations (5 atoms, 432 k-points, 16-point q-mesh, 8,192-point fine k- and q-mesh): 34 min on 60 vCPUs (Intel Xeon).", "Together these used 34 vCPU-hours."]}}